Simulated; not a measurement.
{"formula": "BaGa2O4", "space_group": "Cmc2_1", "property": "surface energy and band edges", "of": {"face": "(1 1 0)", "termination": "GaO2, with Ba at 0.37 Å beneath it as cut"}, "method": {"name": "r²SCAN on a slab, with HSE06 for the band edges that are marked so", "program": "dft", "known_error": "In our tests on ten faces, ionisation energies were on average 0.4 eV off in HSE06 and 0.8 in r²SCAN, and up to 1.1 and 1.7 too low (MgO), and seven faces' affinities 0.3 and 0.4 eV off on average, and up to 0.9 and 1.2; the surface energy is untested."}, "notes": ["The band edges are the crystal's own, and leave out the face's states in the gap.", "The cut breaks 10.9 Ba–O (2.70 to 2.99 Å) and 3.6 Ga–O (1.85 Å) bonds per nm², for the two new faces together.", "The slab is bare and stoichiometric. A learned potential (PET-OMat) chose its cut and starting positions, from which r²SCAN relaxed it, with its middle held. A reconstruction may have been missed.", "The remaining notes are on the crystal's structure and ground state.", "The gap in r²SCAN is typically 20 to 30% too narrow, by our tests."], "caution": "Some of these results are doubtful; see the notes after them.", "structure": {"cell": {"a": 8.51, "b": 18.835, "c": 5.337}, "sites": [["Ba", "4a", 0, 0.1195, 0], ["Ba", "4a", 0, 0.37, 0.4643], ["Ga", "8b", 0.2042, 0.2102, 0.4728], ["Ga", "8b", 0.216, 0.0442, 0.4935], ["O", "4a", 0, 0.0525, 0.4845], ["O", "4a", 0, 0.2205, 0.3655], ["O", "8b", 0.2101, 0.3732, 0.8515], ["O", "8b", 0.2116, 0.2107, 0.818], ["O", "8b", 0.2243, 0.4635, 0.324]], "relaxed_in": "r²SCAN", "starting_structure": "a guess, made by putting other elements into another crystal's structure, and relaxing or resizing it with learned potentials", "slab": {"atoms": 84, "thickness_A": 23.3, "surface_cell": {"a": 5.34, "b": 10.33, "gamma": 90.0}}}, "values": {"surface_energy_J_per_m2": 1.08, "ionisation_energy_eV": 7.16, "electron_affinity_eV": 3.31, "ionisation_energy_hse06_eV": 7.95, "electron_affinity_hse06_eV": 3.02, "gap_at_face_eV": 2.95, "filled_surface_states_above_valence_top_eV": 0.9, "tensile_surface_stress_averaged_over_directions_N_per_m": 0.2, "outer_atoms_move_out_from_slab_middle_A": {"Ga": -0.03, "O": {"least": -0.1, "greatest": 0.7}}}, "ground_state": {"method": "r²SCAN", "program": "dft", "energy_above_hull_meV_per_atom": 0, "magnetic_order": "none"}, "notes_on_the_results": {"notes": ["Relaxing moves O atoms by up to 1.9 Å, so the values are of a face that has rearranged, and may no longer end as it was cut."]}, "run_times": {"this_property": ["The learned potential PET-OMat, first guess at the structure, which DFT may not use (28 atoms): 7 s on 4 vCPUs (AMD EPYC).", "The learned potential PET-OMat, screening and relaxations of candidate slabs, 4 runs (at most 128 atoms): from 96 s (1 face) to 9.6 min (13 faces) on 16 vCPUs (Intel Xeon), summing to 17 min.", "r²SCAN relaxation in a fixed cell, 8 runs (6 k-points, cell with vacuum): from 24 s (56 atoms, 6 steps) to 3.1 min (112 atoms, 12 steps) on 16 vCPUs (Intel Xeon), summing to 9.0 min.", "r²SCAN single point, 15 runs (cell with vacuum): from 14 s (56 atoms, 6 k-points) to 3.3 min (140 atoms, 9 k-points) on 16 vCPUs (Intel Xeon), summing to 16 min.", "r²SCAN single point, 4 runs (28 atoms): from 32 s (36 k-points) to 41 s (40 k-points) on 4 vCPUs (Intel Xeon), summing to 2.5 min.", "r²SCAN single point with band energies, 4 runs (cell with vacuum): from 92 s (84 atoms, 8 k-points, bands at 18 k-points) to 4.0 min (112 atoms, 8 k-points, bands at 18 k-points) on 16 vCPUs (Intel Xeon), summing to 13 min.", "r²SCAN single point with band energies, 2 runs (28 atoms, bands at 1 k-point): 18 s (12 k-points) and 26 s (24 k-points) on 4 vCPUs (Intel Xeon).", "HSE06 single point with band energies (28 atoms, 12 k-points, bands at 3 k-points): 43 s on 16 vCPUs (Intel Xeon).", "HSE06 single point, 3 runs (cell with vacuum): from 1.9 min to 3.6 min (both of those: 56 atoms, 6 k-points) on 16 vCPUs (Intel Xeon), summing to 7.8 min.", "Together these used 17 vCPU-hours.", "These runs were for 6 cuts of its faces together."]}}